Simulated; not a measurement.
{"material": "K₀.₅Na₀.₅Ta₀.₂₅Nb₀.₇₅O₃/KNbO₃ on K₀.₅Na₀.₅Ta₀.₂₅Nb₀.₇₅O₃(001)", "family": "junctions of perovskite oxides", "design": {"substrate": "K0.5Na0.5Ta0.25Nb0.75O3", "face": "001", "first": "K0.5Na0.5Ta0.25Nb0.75O3", "second": "KNbO3"}, "junction": "K₀.₅Na₀.₅Ta₀.₂₅Nb₀.₇₅O₃/KNbO₃ on K₀.₅Na₀.₅Ta₀.₂₅Nb₀.₇₅O₃(001)", "structure": "perovskite", "substrate": "K₀.₅Na₀.₅Ta₀.₂₅Nb₀.₇₅O₃", "face": "(001)", "method": {"program": "dft", "version": "0.2.0 for most permittivities and relaxations of superlattices", "settings": "PAW at 520 eV. Each layer is relaxed in r²SCAN as a strained bulk crystal. Its band edges are those of a dielectric-dependent hybrid, which is PBE0 with its share of exact exchange set once to the inverse of the layer's electronic permittivity in r²SCAN. r²SCAN adds the shifts from a finer k-mesh and from spin–orbit coupling. The potentials at the atoms of an r²SCAN superlattice line up the two layers, whose middles are held while the interfaces relax, and the barriers are the mean of its two interfaces'."}, "check_against_measurements": {"summary": "The barrier for holes was compared with five measured junctions (Schafranek et al., 2011; Treske et al., 2015; Baniecki et al., 2017; Kim et al., 2019; Hoffmann et al., 2026), which are too few for a verdict. Two of the five are photoemission values that their authors think 0.3 and 0.4 eV too small, and two more junctions were left out since laboratories disagree. Its mean error was 0.58 eV in a value, more than the measured values' mean size of 0.34 eV, and 0.43 eV in a change between two junctions, which beats predicting no change (0.73 eV) only through one of the five. Two barriers calculated as 1.1 eV were measured as 0.16 and 0.30 eV, and one calculated as −0.54 eV as 0.15 eV. HSE06, which hadn't been chosen beforehand, did better on the same five, with 0.37 eV in a value and 0.16 eV in a change. The barrier for electrons did worse than predicting no change, with a mean error of 1.2 eV on six junctions, whose values were derived from valence offsets and gaps, or from tunnelling fits that their authors call underestimates (Kim et al., 2017 and 2019; Cho et al., 2021). Alloys and the gaps are unchecked.", "properties": {"barrier for holes": {"bar": "missed, with too few cases, an error in a change of 0.43 eV, against a bar of 0.35 and 0.73 for predicting no change, and an error in a value of 0.58 eV, against a bar of 0.17", "least_change_taken_as_resolved": "0.75 eV"}}, "failed": {"barrier for electrons": "an error in a change of 0.83 eV, against a bar of 0.13 and 0.27 for predicting no change"}}, "warnings": "An alloy is one small ordered cell, the interfaces are undoped, and the atoms don't vibrate. Whether a layer could be grown, or would relax its strain, separate or take another structure, is untested. Each bulk layer keeps a centre of inversion, so a ferroelectric is calculated unpolarised. The superlattice's free planes can polarise. In five junctions with a titanate, barring their moves in the plane changed the r²SCAN line-up by up to 0.05 eV. Relaxed in the DFT code's r²SCAN, eleven alloys' lattice constants lay from 0.1% below to 0.8% above the interpolated ones, so an alloy's strains can be out by that much. Two B cations in equal amounts are in rock-salt order, whose gap may be far from a random alloy's. The layers share an AO plane at one interface and a BO₂ plane at the other, and the barriers are the mean of the two. Those planes leave no charge even where the cations' valences differ, so any electron gas is left out.", "definitions": "The barrier for electrons is the second layer's conduction edge less the first's, and that for holes is the first's valence edge less the second's. Of the four methods, the last is the result, and the only one that the check against measurements speaks of. The substrate only sets the lattice in the plane. Strain is positive under tension, against a lattice that in an alloy is interpolated linearly between calculated ones.", "barriers_from_the_first_layer_into_the_second_eV": {"r²SCAN": {"electrons": -0.153, "holes": 0.021}, "HSE06": {"electrons": -0.17, "holes": 0.031}, "dielectric-dependent hybrid": {"electrons": -0.194, "holes": -0.028}, "that hybrid with spin–orbit coupling": {"electrons": -0.214, "holes": -0.034}}, "calculated_alignment": "between straddling and staggered, as one barrier is under 0.1 eV", "layers": [{"material": "K₀.₅Na₀.₅Ta₀.₂₅Nb₀.₇₅O₃", "is_an_ordered_model_of_an_alloy": true, "strains_along_the_cell_vectors_in_the_plane_percent": [0.0, 0.0], "principal_strains_in_the_plane_percent": [0.0, 0.0], "strain_along_the_growth_percent": 0.99, "mean_bonds_A": {"Ta–O": 1.978, "Nb–O": 1.979}, "mean_B_O_B_angles_degrees": {"in the plane": 173.6, "across the plane": 174.2}, "electronic_permittivity_r2scan": 5.36, "share_of_exact_exchange": 0.187, "orbitals_of_the_edges_r2scan": {"valence": {"O 2p": 0.996}, "conduction": {"Ta 5d": 0.009, "Nb 4d": 0.988}}, "gap_eV": {"r²SCAN": 2.117, "HSE06": 3.011, "dielectric-dependent hybrid": 3.221, "that hybrid with spin–orbit coupling": 3.202}, "structure_before_relaxing_A": {"symbols": ["O", "O", "O", "O", "O", "O", "O", "O", "O", "O", "O", "O", "Ta", "Nb", "Nb", "Nb", "K", "Na", "K", "Na"], "cell": [[5.57, 0.0, 0.0], [0.0, 5.57, 0.0], [0.0, 0.0, 7.878]], "positions": [[1.25325, 1.53175, -0.196929], [4.03825, 1.25325, 0.196929], [1.53175, 4.31675, -0.196929], [4.31675, 4.03825, 0.196929], [0.278529, 0.0, 1.9695], [2.506471, 2.785, 1.9695], [1.25325, 1.53175, 4.135929], [4.03825, 1.25325, 3.742071], [1.53175, 4.31675, 4.135929], [4.31675, 4.03825, 3.742071], [-0.278529, 0.0, 5.9085], [3.063529, 2.785, 5.9085], [0.0, 0.0, 0.0], [2.785, 2.785, 0.0], [0.0, 0.0, 3.939], [2.785, 2.785, 3.939], [2.785, 0.0, 1.9695], [0.0, 2.785, 1.9695], [2.785, 0.0, 5.9085], [0.0, 2.785, 5.9085]]}, "structure_after_relaxing_A": {"symbols": ["O", "O", "O", "O", "O", "O", "O", "O", "O", "O", "O", "O", "Ta", "Nb", "Nb", "Nb", "K", "Na", "K", "Na"], "cell": [[5.57, 0.0, 0.0], [0.0, 5.57, 0.0], [4.2e-05, -1.4e-05, 7.956386]], "positions": [[1.321965, 1.461941, 7.8559], [4.132317, 1.346985, -0.000399], [1.437725, 4.223001, 7.956785], [4.248077, 4.108045, 0.100486], [0.05631, 0.083934, 1.987298], [2.70139, 2.728331, 1.989917], [1.309282, 1.475154, 4.079113], [4.120899, 1.335186, 3.978412], [1.449143, 4.2348, 3.977974], [4.260759, 4.094832, 3.877273], [5.513732, -0.083948, 5.969089], [2.868652, 2.841655, 5.966469], [0.0, -0.0, -0.0], [2.785, 2.785, -0.0], [2.1e-05, -7e-06, 3.978193], [2.785021, 2.784993, 3.978193], [2.793777, -0.008848, 1.990548], [0.013587, 2.771133, 1.993837], [2.776265, 0.008835, 5.965838], [-0.013546, 2.798853, 5.962549]]}}, {"material": "KNbO₃", "is_an_ordered_model_of_an_alloy": false, "strains_along_the_cell_vectors_in_the_plane_percent": [-1.45, -1.45], "principal_strains_in_the_plane_percent": [-1.45, -1.45], "strain_along_the_growth_percent": 0.57, "mean_bonds_A": {"Nb–O": 1.983}, "mean_B_O_B_angles_degrees": {"in the plane": 179.9, "across the plane": 179.9}, "electronic_permittivity_r2scan": 5.66, "share_of_exact_exchange": 0.177, "orbitals_of_the_edges_r2scan": {"valence": {"O 2p": 1.0}, "conduction": {"Nb 4d": 1.0}}, "gap_eV": {"r²SCAN": 1.984, "HSE06": 2.872, "dielectric-dependent hybrid": 3.0, "that hybrid with spin–orbit coupling": 2.955}, "structure_before_relaxing_A": {"symbols": ["O", "O", "O", "O", "O", "O", "O", "O", "O", "O", "O", "O", "Nb", "Nb", "Nb", "Nb", "K", "K", "K", "K"], "cell": [[5.57, 0.0, 0.0], [0.0, 5.57, 0.0], [0.0, 0.0, 8.062387]], "positions": [[1.25325, 1.53175, -0.201588], [4.03825, 1.25325, 0.201588], [1.53175, 4.31675, -0.201588], [4.31675, 4.03825, 0.201588], [0.27846, 0.0, 2.015597], [2.50654, 2.785, 2.015597], [1.25325, 1.53175, 4.232782], [4.03825, 1.25325, 3.829605], [1.53175, 4.31675, 4.232782], [4.31675, 4.03825, 3.829605], [-0.27846, 0.0, 6.04679], [3.06346, 2.785, 6.04679], [0.0, 0.0, 0.0], [2.785, 2.785, 0.0], [0.0, 0.0, 4.031194], [2.785, 2.785, 4.031194], [2.785, 0.0, 2.015597], [0.0, 2.785, 2.015597], [2.785, 0.0, 6.04679], [0.0, 2.785, 6.04679]]}, "structure_after_relaxing_A": {"symbols": ["O", "O", "O", "O", "O", "O", "O", "O", "O", "O", "O", "O", "Nb", "Nb", "Nb", "Nb", "K", "K", "K", "K"], "cell": [[5.57, 0.0, 0.0], [0.0, 5.57, 0.0], [0.0, 0.0, 8.037421]], "positions": [[1.39127, 1.393716, 8.036584], [4.17627, 1.391284, 0.000838], [1.39373, 4.178716, 8.036584], [4.17873, 4.176284, 0.000838], [0.000908, 0.000113, 2.009355], [2.784092, 2.785113, 2.009355], [1.39127, 1.393716, 4.019548], [4.17627, 1.391284, 4.017873], [1.39373, 4.178716, 4.019548], [4.17873, 4.176284, 4.017873], [5.569092, -0.000113, 6.028066], [2.785908, 2.784887, 6.028066], [0.0, 0.0, 0.0], [2.785, 2.785, 0.0], [0.0, 0.0, 4.018711], [2.785, 2.785, 4.018711], [2.784965, -6.7e-05, 2.009355], [3.5e-05, 2.784933, 2.009355], [2.785035, 6.7e-05, 6.028066], [-3.5e-05, 2.785067, 6.028066]]}}], "superlattice": {"thicknesses_A": {"K₀.₅Na₀.₅Ta₀.₂₅Nb₀.₇₅O₃": 21.9, "KNbO₃": 26.1}, "atoms_held": [1, 3, 6, 8, 11, 14, 17, 20, 23, 26, 29, 31, 34, 36, 39, 42, 45, 48, 51, 53, 56, 59, 63, 66, 70, 73, 76, 79, 82, 85, 89, 92, 95, 98, 102, 105, 108, 111, 115, 118], "structure_before_relaxing_A": {"symbols": ["O", "O", "O", "O", "O", "O", "O", "O", "O", "O", "O", "O", "O", "O", "O", "O", "O", "O", "O", "O", "O", "O", "O", "O", "O", "O", "O", "O", "O", "O", "O", "O", "O", "Ta", "Ta", "Ta", "Nb", "Nb", "Nb", "Nb", "Nb", "Nb", "Nb", "Nb", "K", "K", "K", "Na", "Na", "Na", "K", "K", "Na", "Na", "Na", "O", "O", "O", "O", "O", "O", "O", "O", "O", "O", "O", "O", "O", "O", "O", "O", "O", "O", "O", "O", "O", "O", "O", "O", "O", "O", "O", "O", "O", "O", "O", "O", "O", "O", "O", "O", "O", "O", "O", "Nb", "Nb", "Nb", "Nb", "Nb", "Nb", "Nb", "Nb", "Nb", "Nb", "Nb", "Nb", "Nb", "K", "K", "K", "K", "K", "K", "K", "K", "K", "K", "K", "K", "K"], "cell": [[5.57, 0.0, 0.0], [0.0, 5.57, 0.0], [0.000115, -3.8e-05, 48.00168]], "positions": [[1.322039, 1.461916, 47.901194], [1.321965, 1.461941, 7.8559], [1.322007, 1.461927, 15.812286], [4.132359, 1.346971, 7.955987], [4.132401, 1.346957, 15.912373], [1.437683, 4.223015, 0.000399], [1.437725, 4.223001, 7.956785], [1.437767, 4.222987, 15.913171], [4.248119, 4.108031, 8.056872], [4.248161, 4.108017, 16.013258], [0.05631, 0.083934, 1.987298], [0.056352, 0.08392, 9.943684], [0.056394, 0.083906, 17.90007], [2.70139, 2.728331, 1.989917], [2.701432, 2.728317, 9.946303], [2.701474, 2.728303, 17.902689], [1.309282, 1.475154, 4.079113], [1.309324, 1.47514, 12.035499], [1.309366, 1.475126, 19.991885], [4.120899, 1.335186, 3.978412], [4.120941, 1.335172, 11.934798], [4.120983, 1.335158, 19.891184], [1.449143, 4.2348, 3.977974], [1.449185, 4.234786, 11.93436], [1.449227, 4.234772, 19.890746], [4.260759, 4.094832, 3.877273], [4.260801, 4.094818, 11.833659], [4.260843, 4.094804, 19.790045], [5.513732, 5.486052, 5.969089], [5.513774, 5.486038, 13.925475], [2.868652, 2.841655, 5.966469], [2.868694, 2.841641, 13.922855], [2.868736, 2.841627, 21.879241], [0.0, -0.0, -0.0], [4.2e-05, 5.569986, 7.956386], [8.4e-05, 5.569972, 15.912772], [2.785042, 2.784986, 7.956386], [2.785084, 2.784972, 15.912772], [2.1e-05, 5.569993, 3.978193], [6.3e-05, 5.569979, 11.934579], [0.000105, 5.569965, 19.890965], [2.785021, 2.784993, 3.978193], [2.785063, 2.784979, 11.934579], [2.785105, 2.784965, 19.890965], [2.793777, 5.561152, 1.990548], [2.793819, 5.561138, 9.946934], [2.793861, 5.561124, 17.90332], [0.013587, 2.771133, 1.993837], [0.013629, 2.771119, 9.950223], [0.013671, 2.771105, 17.906609], [2.776265, 0.008835, 5.965838], [2.776307, 0.008821, 13.922224], [5.556454, 2.798853, 5.962549], [5.556496, 2.798839, 13.918935], [5.556538, 2.798825, 21.875321], [1.391386, 1.393678, 23.88858], [1.391386, 1.393678, 31.926001], [1.391386, 1.393678, 39.963422], [4.176385, 1.391246, 23.890255], [4.176385, 1.391246, 31.927676], [4.176385, 1.391246, 39.965097], [4.17627, 1.391284, 0.000838], [1.393846, 4.178678, 23.88858], [1.393846, 4.178678, 31.926001], [1.393846, 4.178678, 39.963422], [4.178845, 4.176246, 23.890255], [4.178845, 4.176246, 31.927676], [4.178845, 4.176246, 39.965097], [4.17873, 4.176284, 0.000838], [0.001024, 7.5e-05, 25.898772], [0.001024, 7.5e-05, 33.936193], [0.001024, 7.5e-05, 41.973614], [2.784208, 2.785075, 25.898772], [2.784208, 2.785075, 33.936193], [2.784208, 2.785075, 41.973614], [1.391386, 1.393678, 27.908965], [1.391386, 1.393678, 35.946386], [1.391386, 1.393678, 43.983807], [4.176385, 1.391246, 27.90729], [4.176385, 1.391246, 35.944711], [4.176385, 1.391246, 43.982132], [1.393846, 4.178678, 27.908965], [1.393846, 4.178678, 35.946386], [1.393846, 4.178678, 43.983807], [4.178845, 4.176246, 27.90729], [4.178845, 4.176246, 35.944711], [4.178845, 4.176246, 43.982132], [5.569208, 5.569848, 21.880062], [5.569208, 5.569849, 29.917483], [5.569208, 5.569849, 37.954904], [5.569208, 5.569848, 45.992325], [2.786024, 2.784848, 29.917483], [2.786024, 2.784849, 37.954904], [2.786024, 2.784849, 45.992325], [0.000116, 5.569962, 23.889417], [0.000116, 5.569962, 31.926838], [0.000116, 5.569962, 39.964259], [2.785116, 2.784962, 23.889417], [2.785116, 2.784962, 31.926838], [2.785116, 2.784962, 39.964259], [2.785, 2.785, -0.0], [0.000116, 5.569962, 27.908128], [0.000116, 5.569962, 35.945549], [0.000116, 5.569962, 43.98297], [2.785116, 2.784962, 27.908128], [2.785116, 2.784962, 35.945549], [2.785116, 2.784962, 43.98297], [2.785081, 5.569894, 25.898772], [2.785081, 5.569894, 33.936193], [2.785081, 5.569895, 41.973614], [0.000151, 2.784895, 25.898772], [0.000151, 2.784895, 33.936193], [0.000151, 2.784895, 41.973614], [2.785151, 2.9e-05, 21.880062], [2.785151, 2.9e-05, 29.917483], [2.785151, 2.9e-05, 37.954904], [2.785151, 2.9e-05, 45.992325], [8e-05, 2.785029, 29.917483], [5.57008, 2.785029, 37.954904], [5.57008, 2.785029, 45.992325]]}, "structure_after_relaxing_A": {"symbols": ["O", "O", "O", "O", "O", "O", "O", "O", "O", "O", "O", "O", "O", "O", "O", "O", "O", "O", "O", "O", "O", "O", "O", "O", "O", "O", "O", "O", "O", "O", "O", "O", "O", "Ta", "Ta", "Ta", "Nb", "Nb", "Nb", "Nb", "Nb", "Nb", "Nb", "Nb", "K", "K", "K", "Na", "Na", "Na", "K", "K", "Na", "Na", "Na", "O", "O", "O", "O", "O", "O", "O", "O", "O", "O", "O", "O", "O", "O", "O", "O", "O", "O", "O", "O", "O", "O", "O", "O", "O", "O", "O", "O", "O", "O", "O", "O", "O", "O", "O", "O", "O", "O", "O", "Nb", "Nb", "Nb", "Nb", "Nb", "Nb", "Nb", "Nb", "Nb", "Nb", "Nb", "Nb", "Nb", "K", "K", "K", "K", "K", "K", "K", "K", "K", "K", "K", "K", "K"], "cell": [[5.57, 0.0, 0.0], [0.0, 5.57, 0.0], [0.000115, -3.8e-05, 48.00168]], "positions": [[1.394481, 1.393123, 47.981082], [1.321965, 1.461941, 7.8559], [1.324035, 1.459286, 15.82691], [4.132359, 1.346971, 7.955987], [4.134158, 1.347762, 15.912553], [1.384651, 4.169929, 0.009181], [1.437725, 4.223001, 7.956785], [1.436542, 4.220526, 15.913733], [4.248119, 4.108031, 8.056872], [4.24631, 4.108904, 16.001669], [0.028476, 0.04242, 1.986301], [0.056352, 0.08392, 9.943684], [0.039808, 0.062833, 17.902647], [2.743982, 2.75811, 1.989074], [2.701432, 2.728317, 9.946303], [2.72346, 2.743711, 17.906524], [1.309875, 1.474368, 4.046266], [1.309324, 1.47514, 12.035499], [1.304827, 1.479096, 19.95574], [4.122335, 1.332138, 3.977579], [4.120941, 1.335172, 11.934798], [4.11846, 1.33644, 19.898757], [1.452425, 4.233673, 3.977986], [1.449185, 4.234786, 11.93436], [1.44939, 4.238298, 19.896334], [4.264884, 4.090653, 3.908649], [4.260801, 4.094818, 11.833659], [4.259509, 4.095172, 19.838295], [5.522452, 5.496735, 5.968762], [5.513774, 5.486038, 13.925475], [2.858327, 2.832595, 5.966144], [2.868694, 2.841641, 13.922855], [2.818641, 2.808976, 21.88914], [0.005097, -0.002598, -0.001557], [4.2e-05, 5.569986, 7.956386], [-0.000986, 5.567639, 15.914308], [2.785042, 2.784986, 7.956386], [2.786632, 2.785225, 15.91448], [7.9e-05, 5.564977, 3.977997], [6.3e-05, 5.569979, 11.934579], [-0.001423, 5.570402, 19.897197], [2.788891, 2.784307, 3.977813], [2.785063, 2.784979, 11.934579], [2.77947, 2.782456, 19.898129], [2.790017, 5.564148, 1.987836], [2.793819, 5.561138, 9.946934], [2.790093, 5.562585, 17.907699], [0.011732, 2.768176, 2.010964], [0.013629, 2.771119, 9.950223], [0.007853, 2.771422, 17.910985], [2.777847, 0.006847, 5.96472], [2.776307, 0.008821, 13.922224], [5.559166, 2.79445, 5.962358], [5.556496, 2.798839, 13.918935], [5.557826, 2.787938, 21.872505], [1.385634, 1.398448, 23.846642], [1.391386, 1.393678, 31.926001], [1.3928, 1.392557, 39.962618], [4.18667, 1.402331, 23.869217], [4.176385, 1.391246, 31.927676], [4.17782, 1.392608, 39.964407], [4.190799, 1.405421, 0.01029], [1.38403, 4.169774, 23.871522], [1.393846, 4.178678, 31.926001], [1.39273, 4.177628, 39.963699], [4.176564, 4.17767, 23.894878], [4.178845, 4.176246, 31.927676], [4.177821, 4.177665, 39.965456], [4.181854, 4.176571, 0.035572], [0.007021, 0.006377, 25.893338], [0.001024, 7.5e-05, 33.936193], [0.002427, 0.002185, 41.97394], [2.778367, 2.776561, 25.893288], [2.784208, 2.785075, 33.936193], [2.783456, 2.783759, 41.972827], [1.392338, 1.392258, 27.909054], [1.391386, 1.393678, 35.946386], [1.392996, 1.393054, 43.988459], [4.177235, 1.391907, 27.903793], [4.176385, 1.391246, 35.944711], [4.177898, 1.392518, 43.982163], [1.39278, 4.17735, 27.90376], [1.393846, 4.178678, 35.946386], [1.393531, 4.178868, 43.982661], [4.177333, 4.177165, 27.898614], [4.178845, 4.176246, 35.944711], [4.178807, 4.177969, 43.976032], [5.546998, 5.53419, 21.88823], [5.568486, 5.56864, 29.915149], [5.569208, 5.569849, 37.954904], [5.561776, 5.563905, 45.993991], [2.786762, 2.785987, 29.915217], [2.786024, 2.784849, 37.954904], [2.793905, 2.794814, 45.989185], [-0.004146, 5.567243, 23.882374], [0.000116, 5.569962, 31.926838], [0.000364, 5.570263, 39.964927], [2.78347, 2.785421, 23.883015], [2.785116, 2.784962, 31.926838], [2.785206, 2.785023, 39.964413], [2.786689, 2.778888, -0.001986], [0.000219, 5.569956, 27.904728], [0.000116, 5.569962, 35.945549], [0.000217, 5.570288, 43.983592], [2.784478, 2.78405, 27.905122], [2.785116, 2.784962, 35.945549], [2.786233, 2.786167, 43.982474], [2.783841, 5.56932, 25.89061], [2.785081, 5.569894, 33.936193], [2.785461, 5.570385, 41.973464], [-0.001111, 2.784444, 25.888365], [0.000151, 2.784895, 33.936193], [0.000575, 2.78533, 41.973668], [2.780329, 0.00222, 21.892596], [2.785087, -0.00032, 29.91519], [2.785151, 2.9e-05, 37.954904], [2.786548, -0.001039, 45.990048], [-1.6e-05, 2.784891, 29.915055], [5.57008, 2.785029, 37.954904], [5.572153, 2.784693, 45.992743]]}}, "run_times": ["r²SCAN relaxation of a strained layer in the DFT code, 4 runs (20 atoms): 35 to 40 s each on 16 vCPUs (AMD EPYC, Intel Xeon).", "r²SCAN bands and permittivity of a strained layer in the DFT code, 2 runs (20 atoms): 71 to 114 s each on 16 vCPUs (AMD EPYC, Intel Xeon).", "r²SCAN, HSE06, dielectric-dependent hybrid and spin–orbit levels of a strained layer in the DFT code, 2 runs (20 atoms): 114 to 139 s each on 16 vCPUs (AMD EPYC, Intel Xeon).", "r²SCAN relaxation of the superlattice (120 atoms): 226 s on 16 vCPUs (Intel Xeon)."]}